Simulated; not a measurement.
{"formula": "LiRuIn2", "space_group": "Fm-3m", "property": "plasma frequency and Fermi velocity", "method": {"name": "r²SCAN", "program": "The DFT code and BoltzTraP2 26.3.1", "known_error": "In our tests on 28 metals, its plasma frequencies missed the measured ones by 13% in the median and were mostly too high, most of all in the magnets Fe and FeSn, at 1.7 and 2.6 times the measured."}, "notes": ["BoltzTraP2 interpolated the bands from 120 irreducible k-points. The sums over the Fermi surface are at 300 K, without spin–orbit coupling. The plasma frequency is Drude's, unscreened. All electrons are taken to have one mean free path λ, which isn't calculated. Correlations that make electrons heavier are left out."], "values": {"plasma_frequency_eV": 6.08, "rms_fermi_velocity_1e5_m_per_s": 7.01, "resistivity_times_mean_free_path_1e-16_ohm_m2": 9.81}, "structure": {"cell": {"a": 6.464}, "sites": [["Li", "4a", 0, 0, 0], ["Ru", "4b", 0.5, 0.5, 0.5], ["In", "8c", 0.25, 0.25, 0.25]], "relaxed_in": "r²SCAN", "starting_structure": "a measured one from the Crystallography Open Database"}, "ground_state": {"method": "r²SCAN", "program": "dft", "energy_above_hull_meV_per_atom": 54, "magnetic_order": "none"}, "notes_on_the_results": {"notes": ["On their own k-mesh, these sums have 0.49 states per eV and atom at the Fermi level."]}, "run_times": {"this_property": ["r²SCAN single point with band energies, 3 runs (4 atoms, 9×9×9 k-mesh): from 6 s (bands at 47 k-points) to 12 s (bands at 320 k-points) on 4 vCPUs (AMD EPYC), summing to 25 s.", "BoltzTraP2, band interpolation and Boltzmann transport, 2 runs (4 atoms, 3 bands): 9 s (47 irreducible k-points) and 9 s (120 irreducible k-points) on 4 vCPUs (AMD EPYC).", "Together these used 2.9 vCPU-minutes."]}}